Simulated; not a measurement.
{"formula": "Y2Co2SnSiC", "space_group": "Cm", "property": "magnetic ground state among collinear orders", "method": {"name": "r²SCAN", "program": "dft", "known_error": "On metals of V to Ni other than oxides and halides in our tests, it told rightly whether a magnet has a net moment or is an antiferromagnet in 82 of 96, made strong magnets' net moments 14% too large on average, and gave moments to 13 of 22 that have no magnetic order. Its competing phases and elements may have used any of our builds. Put on one zero, their energies agreed within 0.13 meV per atom in nine of ten, but about one magnetic run in fifty ended in another state."}, "notes": ["The moments are spins alone, and a site's is that within a sphere whose radius is about 0.4 of its atom's shortest bond.", "A label such as Co1 counts that element's sites, in the structure's order.", "The values with spin–orbit coupling rest on a further run, with no atom moved and the spins started along c. All the others leave it out.", "r²SCAN puts the magnetic metals Cr, Fe and Co too low in energy beside many of their compounds, so one that has been made can seem unstable, most of all where that element is among its competing phases.", "Plain r²SCAN's moments in the antiferromagnetic metals that we tested were about right where the measured ones are large, but 1 to 2 μB too high where those are about 2 μB or less. Plain r²SCAN also gives moments, small or large, to many metals that have no magnetic order."], "caution": "Some of these results are doubtful; see the notes after them.", "structure": {"cell": {"a": 10.952, "b": 3.975, "c": 6.993, "beta": 128.89}, "sites": [["Y", "2a", 0, 0, 0], ["Y", "2a", 0.1156, 0, 0.5736], ["Co", "2a", 0.3558, 0, 0.1737], ["Co", "2a", 0.7323, 0, 0.3361], ["Sn", "2a", 0.3994, 0, 0.5806], ["Si", "2a", 0.7237, 0, 0.9968], ["C", "2a", 0.5489, 0, 0.272]], "relaxed_in": "r²SCAN", "starting_structure": "a calculated one from the Open Quantum Materials Database"}, "values": {"magnetic_order": "antiferromagnetic", "kind_of_order_is_decided_in_this_method": true, "net_moment_μB_per_formula_unit": 0.0, "site_moments_μB": {"Co1": [0.71, -0.71], "Co2": [0.76, -0.76]}, "with_spin_orbit": {"sizes_of_spin_moments_μB": {"Co": 0.73}}, "without_it_on_the_same_k_points": {"sizes_of_spin_moments_μB": {"Co": 0.73}}, "list_of_orders": [{"order": "the ground state's order (spins opposed in none of the Co1–Co2 pairs at 3.00 Å, all at 3.50 Å, all at 5.48 Å, none at 5.56 Å and none of the Co2–Co2 pairs at 5.90 Å)", "energy_meV_per_magnetic_atom": -16.7}, {"order": "spins opposed in half of the Co1–Co2 pairs at 3.00 Å, all at 3.50 Å, half at 5.48 Å, none at 5.56 Å and half of the Co2–Co2 pairs at 5.90 Å", "energy_meV_per_magnetic_atom": -14.7}, {"order": "spins opposed in none of the Co1–Co2 pairs at 3.00 Å, all at 3.50 Å, none at 5.48 Å, all at 5.56 Å and all of the Co2–Co2 pairs at 5.90 Å", "energy_meV_per_magnetic_atom": -13.7}, {"order": "parallel spins (0.2 to 0.4 μB on Co)", "energy_meV_per_magnetic_atom": 0}]}, "ground_state": {"method": "r²SCAN", "program": "dft", "energy_above_hull_meV_per_atom": 103}, "notes_on_the_results": {"notes": ["By their coarse meshes of k-points, the list's energies can be several meV off.", "Spins are parallel out to 3.00 Å, and opposed in all of the Co1–Co2 pairs at 3.52 Å and in none of the Co1–Co1 pairs at 3.98 Å.", "This is the lowest state found from 15 collinear starts. The list's distances and energies, per Co, are from rougher runs with fewer k-points, on the structure relaxed from parallel spins. With the two compared states relaxed and with the full k-points, this state lies 19.7 meV per Co below parallel spins. The list leaves out further states, from −12.4 up."]}}